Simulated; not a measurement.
{"formula": "Sn4GeS5", "space_group": "I4", "property": "lattice thermal conductivity", "of": {"temperature_K": 300}, "method": {"name": "harmonic phonons by finite displacements in r²SCAN", "program": "Our DFT code for the forces and phonopy 4.13 for the interpolation, with our own scripts for the force constants and sums", "known_error": "In our tests of r²SCAN, 11 of 136 crystals with a measured structure had an imaginary mode, and in 7 crystals whose lowest mode was at 20i to 73i cm⁻¹, VASP's lay within 9 cm⁻¹ of it."}, "notes": ["Wavevectors q are in the reciprocal axes of the conventional cell.", "The values leave out spin–orbit coupling."], "structure": {"cell": {"a": 9.12, "c": 5.817}, "sites": [["Sn", "8c", 0.1066, 0.2988, 0], ["Ge", "2a", 0, 0, 0.4872], ["S", "2a", 0, 0, 0.0646], ["S", "8c", 0.104, 0.2838, 0.5368]], "relaxed_in": "r²SCAN", "starting_structure": "a calculated one from the Alexandria database"}, "values": {"conductivity_W_per_m_K": null}, "ground_state": {"method": "r²SCAN", "program": "our DFT code", "energy_above_hull_meV_per_atom": 113, "magnetic_order": "none"}, "notes_on_the_results": {"notes": ["No conductivity was calculated, since the Boltzmann equation needs every phonon to be real.", "There are imaginary modes at 4 of the 4 wavevectors that were calculated. The lowest calculated mode is 106i cm⁻¹ at q = (1/2, 1/2, 0). It has 67% of its kinetic energy on S, 20% on Ge and 13% on Sn, and moves the atoms mostly perpendicular to c. S moves furthest. So the crystal would distort at 0 K, unless zero-point motion prevents it. Heat can make such a structure stable, which harmonic phonons can't show.", "The remaining notes are on the crystal's structure and ground state.", "At its size, the gap in r²SCAN is typically 20 to 40% too narrow, by our tests, and can be under half the real one."]}, "run_times": {"this_property": ["Our DFT code, r²SCAN single point (10 atoms, 256 k-points): 23 s on 4 vCPUs (AMD EPYC).", "Our DFT code, r²SCAN single point, 71 runs: from 14 s (10 atoms, 256 k-points) to 54 s (20 atoms, 128 k-points) on 16 vCPUs, summing to 34 min.", "Our DFT code, r²SCAN DFPT permittivity and Born charges with their ground state (10 atoms, 160 k-points, 8×8×8 k-mesh for the density and further k-points of its own for the field's response): 83 s on 16 vCPUs (AMD EPYC).", "phonopy, phonon spectrum and thermal properties from given force constants (10 atoms): 4 s on 4 vCPUs (AMD EPYC).", "phonopy, phonon density of states from given force constants (10 atoms): 2 s on 4 vCPUs (AMD EPYC).", "Together these used 9.5 vCPU-hours."]}}